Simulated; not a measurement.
{"formula": "NbNi2TeSe", "space_group": "Pnma", "property": "relaxed structure and formation energy", "method": {"name": "r²SCAN+rVV10", "program": "dft", "known_error": "On layered crystals in our tests, it missed measured formation enthalpies by 0.08 eV per atom and volumes by 1.9% on average. Its competing phases and elements may have used any of our builds. Put on one zero, their energies agreed within 0.13 meV per atom in nine of ten, but about one magnetic run in fifty ended in another state."}, "notes": ["A learned potential took the relaxation's first steps, and DFT finished it. No distortion of lower symmetry was looked for, except any that an order of spins or orbitals brings, so the crystal may be unstable against one.", "The values with spin–orbit coupling rest on a further run, with no atom moved. All the others leave it out.", "The hull is built from a list of measured and predicted phases of these elements, in the same method. Most of those were relaxed by a learned potential and then loosely by DFT, which in a few left the potential's cell as it was.", "In our tests the cohesive energies of 22 transition metals missed by 0.4 eV per atom on average, and a compound carries its elements' errors in proportion.", "The states at the Fermi level are averaged over about 0.1 eV.", "A label such as Ni1 counts that element's sites, in the structure's order.", "Our list of phases has no other structure of this formula, so none was compared."], "values": {"formation_energy_eV_per_atom": -0.513, "energy_above_hull_meV_per_atom": 8, "cohesive_energy_eV_per_atom": 4.87, "band_gap_eV": 0.0, "states_at_fermi_level_per_eV_per_atom": 0.59, "unenhanced_sommerfeld_coefficient_mJ_per_K2_per_mol_of_atoms": 1.39, "density_g_per_cm3": 7.48, "volume_Å3_per_atom": 18.51, "magnetic_order": "none", "list_of_orders": [{"order": "parallel spins", "energy_meV_per_magnetic_atom": -0.6}, {"order": "no moments", "energy_meV_per_magnetic_atom": 0}], "formation_energy_with_spin_orbit_eV_per_atom": -0.51, "band_gap_with_spin_orbit_eV": 0.0, "states_at_fermi_level_with_spin_orbit_per_eV_per_atom": 0.6, "dimensions_of_bonding": 2, "is_polar": false, "nearest_neighbours_Å": {"Ni–Se": 2.35, "Ni–Te": 2.53, "Nb–Se": 2.65}, "neighbours": {"Ni1": "1 Se at 2.35 Å, 2 Ni at 2.40 and 2.47 Å, 2 Te at 2.53 Å and 4 Nb (2 at 2.71 and 2 at 2.72 Å)", "Ni2": "1 Se at 2.35 Å, 2 Ni at 2.40 and 2.47 Å, 2 Te at 2.53 Å and 4 Nb (2 at 2.71 and 2 at 2.73 Å)", "Nb": "2 Se at 2.65 Å, 8 Ni (4 at 2.71, 2 at 2.72 and 2 at 2.73 Å), 1 Te at 2.94 Å and 2 Nb at 3.34 Å [2 more Te at 3.75 Å]", "Te": "4 Ni at 2.53 Å and 1 Nb at 2.94 Å", "Se": "2 Ni at 2.35 Å (113° apart) and 2 Nb at 2.65 Å"}, "lowest_mixture_of_other_formulas": [{"formula": "NbNi2Te3", "space_group": "P2_1/m", "share_of_atoms": 0.4, "formation_energy_eV_per_atom": -0.421, "structure_is_by_analogy": true}, {"formula": "NiNb4Se8", "space_group": "P6_3/mmc", "share_of_atoms": 0.325, "formation_energy_eV_per_atom": -0.969, "structure_is_from": "the Materials Project"}, {"formula": "Ni", "share_of_atoms": 0.142}, {"formula": "NbNi3", "space_group": "Pmmn", "share_of_atoms": 0.133, "formation_energy_eV_per_atom": -0.284, "structure_is_from": "the Materials Project"}], "energy_above_that_mixture_meV_per_atom": 8}, "structure": {"cell": {"a": 6.388, "b": 3.555, "c": 16.305}, "sites": [["Ni", "4c", 0.1027, 0.25, 0.1801], ["Ni", "4c", 0.2154, 0.25, 0.3208], ["Nb", "4c", 0.0913, 0.25, 0.7203], ["Te", "4c", 0.0909, 0.25, 0.9004], ["Se", "4c", 0.409, 0.25, 0.0999]], "relaxed_in": "r²SCAN+rVV10", "before_relaxation": {"source": "a guess, made by putting other elements into another crystal's structure, and relaxing or resizing it with learned potentials", "space_group": "Pnma", "cell": {"a": 6.46, "b": 3.564, "c": 17.393}, "sites": [["Ni", "4c", 0.0826, 0.25, 0.1834], ["Ni", "4c", 0.1991, 0.25, 0.3167], ["Nb", "4c", 0.1092, 0.25, 0.7242], ["Te", "4c", 0.1092, 0.25, 0.8936], ["Se", "4c", 0.3908, 0.25, 0.1109]]}}, "notes_on_the_results": {"notes": ["Through its 2 Te and 1 Se, each Ni shares an edge with 1 Ni, and corners with 5 Ni (Ni–Te/Se–Ni 89 to 118°) and 4 Nb. Through its 1 Te and 2 Se, Nb shares corners with 8 Ni and 2 Nb (Nb–Se–Nb 84°).", "The strongest bonds, judged by their lengths, form layers, and the shortest contact between those is Te–Se at 3.83 Å.", "The formation energy is relative to ferromagnetic fcc Ni, bcc Nb, trigonal Te and trigonal Se.", "This is the lowest state found from ten collinear starts. The list's distances and energies, per Ni, are from rougher runs with fewer k-points, on the structure relaxed from parallel spins. With the two compared states relaxed and with the full k-points, the lowest of them loses its moments."]}, "run_times": {"relaxation_and_ground_state": ["The learned potential PET-OMat, first guess at the structure, which DFT may not use (20 atoms): 10 s on 4 vCPUs (AMD EPYC).", "r²SCAN+rVV10 single point (20 atoms, 24 k-points, spin-polarised): 52 s on 4 vCPUs (Intel Xeon).", "r²SCAN+rVV10 single point, 12 runs (light settings): from 11 s (20 atoms, 96 k-points) to 59 s (40 atoms, 48 k-points, spin-polarised) on 16 vCPUs, summing to 5.4 min.", "r²SCAN+rVV10 relaxation, 4 runs (20 atoms): from 44 s (224 k-points, 4 steps) to 1.8 min (224 k-points, spin-polarised, 4 steps) on 16 vCPUs, summing to 4.8 min.", "r²SCAN+rVV10 single point with band energies (20 atoms, 120 k-points, bands at 142 k-points): 45 s on 16 vCPUs (Intel Xeon).", "r²SCAN+rVV10 single point with density of states (20 atoms, 64 k-points, 512-point k-mesh for the density of states): 27 s on 16 vCPUs (Intel Xeon).", "r²SCAN+rVV10+SOC single point with density of states (20 atoms, 64 k-points, 512-point k-mesh for the density of states): 1.7 min on 16 vCPUs (Intel Xeon).", "Together these used 3.6 vCPU-hours."]}}